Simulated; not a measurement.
{"formula": "AlTiN2", "space_group": "P4/mmm", "property": "surface energy and work function", "of": {"face": "(1 1 0)", "termination": "AlTiN2, with AlTiN2 at 2.07 Å beneath it as cut"}, "method": {"name": "r²SCAN on a slab", "program": "dft", "known_error": "In our r²SCAN tests, work functions were 0.2 eV too low on average and up to 0.7 (37 faces of 16 crystals), and five elements' mean surface energies within 21% of measurement; compounds' are untested."}, "notes": ["The surface stress is rough: in our test on one face of a metal, it went from 0.8 to 1.9 N/m with the mesh and the thickness.", "The cut breaks 23.0 Al–Ti (2.95 Å), 11.5 Al–N (2.07 Å), 11.5 Ti–N (2.07 Å) and 11.5 Ti–Ti (2.93 Å) bonds per nm², for the two new faces together.", "The slab is bare and stoichiometric. A learned potential (PET-OMat) chose its cut and starting positions, from which r²SCAN relaxed it. A reconstruction may have been missed, and no other thickness was tried."], "caution": "The crystal's structure or ground state is in some doubt; see the notes after the results.", "values": {"surface_energy_J_per_m2": 1.42, "work_function_eV": 2.43, "tensile_surface_stress_averaged_over_directions_N_per_m": 4.6, "outer_atoms_move_out_from_slab_middle_A": {"Al": -0.1, "Ti": -0.1, "N": {"least": -0.09, "greatest": 0.12}}}, "structure": {"cell": {"a": 2.927, "c": 4.204}, "sites": [["Al", "1a", 0, 0, 0], ["Ti", "1d", 0.5, 0.5, 0.5], ["N", "1b", 0, 0, 0.5], ["N", "1c", 0.5, 0.5, 0]], "relaxed_in": "r²SCAN", "starting_structure": "an ordered model of a disordered alloy, made by putting other elements into a structure from the Materials Project or the Crystallography Open Database and relaxing it with the learned potential PET-OMat", "slab": {"atoms": 28, "thickness_A": 14.5, "surface_cell": {"a": 4.14, "b": 4.2, "gamma": 90.0}}}, "ground_state": {"method": "r²SCAN", "program": "dft", "energy_above_hull_meV_per_atom": 267, "magnetic_order": "none"}, "notes_on_the_results": {"notes": ["The remaining notes are on the crystal's structure and ground state.", "Another structure of this formula, one from the Materials Project in space group R-3m, lies 50 meV per atom below the crystal."]}, "run_times": {"this_property": ["The learned potential PET-OMat, first guess at the structure, which DFT may not use (4 atoms): 9 s on 4 vCPUs (AMD EPYC).", "The learned potential PET-OMat, screening and relaxations of candidate slabs, 3 runs (at most 112 atoms): from 20 s (1 face) to 95 s (12 faces) on 16 vCPUs (Intel Xeon), summing to 2.7 min.", "r²SCAN relaxation in a fixed cell, 4 runs (cell with vacuum): from 7 s (16 atoms, 169 k-points, 6 steps) to 44 s (40 atoms, 64 k-points, 5 steps) on 16 vCPUs (AMD EPYC), summing to 89 s.", "r²SCAN single point, 2 runs: 28 s (4 atoms, 5,824 k-points) and 39 s (16 atoms, 361 k-points, cell with vacuum) on 4 vCPUs (Intel Xeon).", "r²SCAN single point, 6 runs: from 4 s (4 atoms, 5,776 k-points) to 47 s (40 atoms, 121 k-points, cell with vacuum) on 16 vCPUs (AMD EPYC), summing to 2.0 min.", "Together these used 1.7 vCPU-hours.", "These runs were for 4 cuts of its faces together."]}}